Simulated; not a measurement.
{"formula": "Sc2NiP", "space_group": "Amm2", "property": "relaxed structure and formation energy", "method": {"name": "r²SCAN", "program": "dft", "known_error": "On compounds other than oxides and halides in our tests, it missed measured formation enthalpies by 0.06 eV per atom and volumes by 1.6% on average. Its competing phases and elements may have used one too. Put on one zero, their energies agreed within 0.13 meV per atom in nine of ten, but about one magnetic run in fifty ended in another state."}, "notes": ["A learned potential took the relaxation's first steps, and DFT finished it. No distortion of lower symmetry was looked for, except any that an order of spins or orbitals brings, so the crystal may be unstable against one.", "The hull is built from a list of measured and predicted phases of these elements, in the same method. Most of those were relaxed by a learned potential and then loosely by DFT, which in a few left the potential's cell as it was.", "In our tests the cohesive energies of 22 transition metals missed by 0.4 eV per atom on average, and a compound carries its elements' errors in proportion.", "The states at the Fermi level are averaged over about 0.1 eV.", "A label such as Sc1 counts that element's sites, in the structure's order.", "The formation energy is relative to hcp Sc (ferromagnetic in r²SCAN, unlike the real metal; the moments lower that metal by about 40 meV per Sc atom), ferromagnetic fcc Ni and black P (measured enthalpies usually start from red P or else from white P, which lies higher).", "Our list of phases has no other structure of this formula, so none was compared."], "structure": {"cell": {"a": 3.755, "b": 3.654, "c": 9.736}, "sites": [["Sc", "2a", 0, 0, 0], ["Sc", "2b", 0.5, 0, 0.2834], ["Ni", "2a", 0, 0, 0.7174], ["P", "2b", 0.5, 0, 0.5699]], "relaxed_in": "r²SCAN", "before_relaxation": {"source": "a calculated one from the Alexandria database", "space_group": "Amm2", "cell": {"a": 3.783, "b": 3.643, "c": 9.781}, "sites": [["Sc", "2a", 0, 0, 0], ["Sc", "2b", 0.5, 0, 0.2839], ["Ni", "2a", 0, 0, 0.7164], ["P", "2b", 0.5, 0, 0.5686]]}}, "values": {"formation_energy_eV_per_atom": -1.094, "energy_above_hull_meV_per_atom": 0, "cohesive_energy_eV_per_atom": 5.12, "band_gap_eV": 0.0, "states_at_fermi_level_per_eV_per_atom": 0.48, "unenhanced_sommerfeld_coefficient_mJ_per_K2_per_mol_of_atoms": 1.13, "density_g_per_cm3": 4.47, "volume_Å3_per_atom": 16.7, "magnetic_order": "none", "dimensions_of_bonding": 3, "is_polar": true, "nearest_neighbours_Å": {"Ni–P": 2.36, "Sc–Ni": 2.7, "Sc–P": 2.71}, "neighbours": {"Sc1": "4 P at 2.71 Å, 3 Ni (1 at 2.75 and 2 at 2.80 Å) and 10 Sc at 3.34 to 3.75 Å", "Sc2": "4 Ni at 2.70 Å, 3 P (2 at 2.77 and 1 at 2.79 Å) and 10 Sc at 3.34 to 3.75 Å", "Ni": "2 P at 2.36 Å (105° apart) and 7 Sc (4 at 2.70, 1 at 2.75 and 2 at 2.80 Å)", "P": "2 Ni at 2.36 Å (105° apart) and 7 Sc (4 at 2.71, 2 at 2.77 and 1 at 2.79 Å)"}, "shortest_distances_of_other_pairs_Å": {"Ni–Ni": 3.65}, "lowest_mixture_of_other_formulas": [{"formula": "ScNi", "space_group": "Pm-3m", "share_of_atoms": 0.5, "formation_energy_eV_per_atom": -0.466, "structure_is_from": "the Materials Project"}, {"formula": "ScP", "space_group": "Fm-3m", "share_of_atoms": 0.5, "formation_energy_eV_per_atom": -1.693, "structure_is_from": "the Materials Project"}], "energy_above_that_mixture_meV_per_atom": -15}, "notes_on_the_results": {"notes": ["Through its 4 P, Sc1 shares edges with 6 Sc, and corners with 12 Sc (Sc–P–Sc 75 to 151°). Through its 3 P, Sc2 shares edges with 2 Sc, and corners with 14 Sc (Sc–P–Sc 75 to 139°). That count leaves out Ni.", "The relaxed crystal is itself among the listed phases, one from Alexandria.", "No lower state came from starting with parallel or opposed spins."]}, "run_times": {"relaxation_and_ground_state": ["The learned potential PET-OMat, first guess at the structure, which DFT may not use (4 atoms): 7 s on 4 vCPUs (Intel Xeon).", "r²SCAN single point, 12 runs: from 3 s (4 atoms, 540 k-points, light settings) to 39 s (8 atoms, 240 k-points, spin-polarised, light settings) on 4 vCPUs, summing to 2.8 min.", "r²SCAN relaxation, 2 runs (4 atoms): 9 s (560 k-points, 5 steps) and 64 s (3,240 k-points, 4 steps) on 4 vCPUs.", "r²SCAN single point with band energies (4 atoms, 672 k-points, bands at 518 k-points): 18 s on 4 vCPUs (Intel Xeon Platinum 8488C).", "Together these used 18 vCPU-minutes."]}}